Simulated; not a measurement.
{"material": "amorphous Si₉₁Ca₉ oxynitride with 29% N", "nominal_atomic_percent": {"Ca": 3.37, "N": 18.13, "O": 44.39, "Si": 34.11}, "how_its_cells_were_made": "The learned potential PET-MAD-S 1.6 cooled 6 melts of about 99 atoms (starting temperature 3700 to 4300 K) at 81 to 95 K/ps, with its pressure corrected to DFT's, to 45% of their starting temperature, and then to 300 K in a few ps. VASP, in r²SCAN+rVV10 without spin, then relaxed each glass's atoms and volume at 0 K. Springs kept the hot anions from pairing. So fast a quench leaves more disorder than a real glass has, and the composition may really crystallise or unmix.", "cell": "Number 2 of 6. One cell's values scatter about the glass's.", "atoms_in_the_cell": {"Ca": 4, "N": 18, "O": 45, "Si": 34}, "structure": {"method": "A learned potential's quench, last relaxed in r²SCAN+rVV10 by our DFT code.", "cubic_cell_side_angstrom": 11.111, "positions_angstrom": {"Ca": [[7.72, 5.34, 8.59], [3.45, 1.21, 5.55], [6.92, 6.84, 0.26], [4.8, 9.95, 0.38]], "N": [[3.23, 4.97, 9.03], [3.05, 7.14, 4.82], [0.82, 3.64, 7.72], [5.14, 9.27, 8.7], [0.72, 9.55, 7.23], [2.76, 2.91, 1.98], [6.0, 0.49, 9.85], [6.07, 10.13, 2.32], [3.61, 5.47, 2.69], [7.92, 4.99, 1.32], [2.49, 7.92, 8.86], [7.02, 2.53, 0.31], [10.68, 10.76, 5.45], [6.46, 2.94, 5.88], [5.14, 7.72, 1.66], [7.4, 2.81, 3.09], [8.96, 3.73, 7.1], [3.52, 0.41, 3.14]], "O": [[6.74, 7.89, 4.01], [3.48, 9.22, 6.56], [8.29, 9.8, 4.87], [10.55, 1.06, 8.0], [1.07, 10.2, 9.8], [2.36, 7.5, 2.29], [10.85, 8.07, 9.26], [8.64, 7.22, 5.7], [4.46, 7.01, 7.27], [4.73, 3.12, 3.93], [10.16, 3.36, 3.56], [4.57, 9.32, 4.16], [5.85, 5.39, 10.18], [10.7, 4.84, 1.45], [9.32, 3.66, 10.47], [5.85, 0.82, 4.41], [3.41, 6.63, 0.0], [7.46, 1.74, 8.09], [1.01, 5.99, 10.12], [1.54, 1.09, 6.95], [1.86, 9.58, 4.66], [9.24, 0.76, 3.45], [9.44, 2.13, 1.36], [3.46, 11.01, 9.68], [1.06, 5.34, 3.63], [4.83, 5.13, 5.65], [5.71, 4.27, 8.01], [7.75, 10.16, 8.47], [4.67, 2.92, 10.01], [6.72, 8.61, 6.62], [5.35, 4.01, 1.63], [2.16, 0.45, 0.74], [3.6, 3.24, 6.92], [7.32, 7.57, 9.08], [11.02, 7.91, 4.98], [9.5, 6.29, 10.75], [1.51, 1.72, 9.57], [10.73, 5.5, 5.99], [8.75, 0.91, 10.17], [2.35, 5.49, 6.59], [8.53, 1.25, 5.82], [4.62, 1.16, 0.86], [9.73, 5.99, 3.64], [4.63, 0.61, 7.31], [10.12, 5.66, 8.41]], "Si": [[3.71, 6.2, 6.07], [10.4, 4.5, 7.24], [5.73, 8.62, 2.95], [1.05, 8.92, 8.79], [9.06, 2.28, 2.93], [0.21, 0.05, 6.96], [4.8, 11.02, 8.7], [5.18, 3.82, 6.55], [10.72, 4.82, 3.06], [0.49, 9.29, 5.51], [3.89, 8.39, 7.91], [4.85, 4.43, 9.44], [10.67, 6.52, 9.64], [7.59, 8.41, 5.29], [5.05, 10.98, 3.33], [2.55, 6.38, 9.78], [6.8, 8.83, 8.25], [8.65, 2.25, 11.07], [5.58, 1.85, 10.85], [9.13, 0.08, 4.9], [6.92, 3.69, 1.62], [10.02, 6.63, 5.09], [2.46, 4.27, 7.64], [3.24, 8.81, 5.0], [7.56, 0.52, 9.12], [2.01, 0.33, 10.27], [0.79, 2.01, 8.16], [9.36, 4.88, 0.53], [3.16, 1.34, 1.78], [6.2, 2.44, 4.25], [3.73, 6.8, 1.59], [2.35, 6.31, 3.44], [7.95, 2.47, 6.73], [4.0, 3.82, 2.54]]}}, "density": {"method": "The volume that VASP's r²SCAN+rVV10 gave after the learned potential's quench.", "known_error": "It was 4% from the measured density (root mean square) in 45 oxide glasses and dense films.", "g_per_cm3": 2.53}, "thermal_conductivity": {"method": "Calculated by the harmonic theory of Allen and Feldman, in r²SCAN+rVV10 without spin, by our plane-wave PAW DFT code. That relaxed the cell's atoms again at its volume, to 0.003 eV/Å, and found its force constants by perturbation theory, at 500 eV and Γ. They were interpolated to 4×4×4 wavevectors, with the long-ranged forces of the Born charges. A mode's diffusivity sums its couplings to the others by the heat flux, and we gave that sum's delta function a Gaussian's standard deviation of 1.5 meV, which is four spacings of the lower half of the modes. The modes have Bose–Einstein statistics, and the structure is frozen at every temperature. Anharmonicity, the long free paths of sound waves, any electrons' heat and a film's interfaces are left out.", "known_error": "It usually reads low, and it failed its check on films. For about 55 bulk oxide glasses at room temperature, it gave a median 0.8 of the measured value, and 0.65 to 1.1 for eight in ten. About a quarter of those were measured as diffusivities, which we multiplied by our own heat capacities. For 19 oxide and nitride films the median was 0.8 too, but that range was 0.5 to 1.6, and it predicted the changes between one laboratory's films no better than assuming none. In–Zn and In–Ga–Zn oxides read 0.45 to 0.75, and no oxide of Hf or Zr could be checked. Other temperatures are nearly unchecked, and the cold values can be much lower still, as Si₃N₄'s was at 100 K.", "at_300_k_w_per_m_k": 0.967, "along_x_y_and_z_at_300_k_w_per_m_k": [0.845, 1.11, 0.944], "by_temperature_w_per_m_k": {"100 K": 0.438, "150 K": 0.64, "200 K": 0.784, "250 K": 0.888, "300 K": 0.967, "400 K": 1.07, "500 K": 1.14, "600 K": 1.19}}, "dielectric_response": {"method": "Perturbation theory in r²SCAN+rVV10 by our DFT code, on a shifted 2×2×2 mesh, with the ions' part from the harmonic modes at Γ. One soft mode can dominate that part in a cell.", "known_error": "These weren't themselves checked against measurements. In 356 oxide cells both constants were a median 2% above those of a method in VASP, whose static constant erred by about 25% against measured oxides. That one was 1.6 to 1.8 times too high for five of nine films with much La or Zr, and only 0.4 to 0.6 of the four highest measured constants, those of Nb₂O₅, SrTa₂O₆, LaLuO₃ and a bismuth borate.", "electronic_dielectric_constant": 2.67, "static_dielectric_constant": 5.67, "mean_born_charges_e": {"Ca": 2.34, "N": -2.07, "O": -1.75, "Si": 3.14}}, "run_times": ["r²SCAN+rVV10 relaxation, perturbation theory with a field and Allen–Feldman sums in our DFT code (101 atoms): 405 s on 16 vCPUs (AMD EPYC)."]}